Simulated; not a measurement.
{"formula": "CoAs3", "space_group": "Im-3", "property": "the elastic constants, and the bulk, shear and Young's moduli, in HSE06", "method": {"name": "small strains in HSE06, starting from the crystal as relaxed in HSE06", "program": "dft", "run_in": "HSE06", "as_run": ["The DFT code strained the relaxed crystal in HSE06. Its stresses aren't corrected for its coarse k-mesh, since r²SCAN may not hold this insulator's state."], "in_general": "The crystal is relaxed in HSE06, with D3 dispersion if its ground state is in HSE06+D3 or has layers, chains or molecules, and strained slightly along each independent direction, in its magnetic order. Each cell's atoms are relaxed on a coarse k-mesh, and r²SCAN's change of stress on a fine one corrects for that, except in magnetic, correlated or nearly gapless insulators. The moduli are Hill's means at 0 K. The DFT code relaxes the crystal and each strained cell's atoms, and gives the stresses. Our own scripts combine them and fit the constants."}, "notes": ["The DFT code strained the relaxed crystal in HSE06. Its stresses aren't corrected for its coarse k-mesh, since r²SCAN may not hold this insulator's state."], "values": {"bulk_modulus_in_HSE06_in_GPa": 125, "shear_modulus_in_HSE06_in_GPa": 101, "Young's_modulus_in_HSE06_in_GPa": 239}, "structure": {"cell": {"a": 8.169}, "sites": [["Co", "8c", 0.25, 0.25, 0.25], ["As", "24g", 0, 0.1502, 0.3432]], "relaxed_in": "HSE06", "starting_structure": "a measured one from the Crystallography Open Database"}, "notes_on_the_results": {"notes": ["Elastic constants in GPa (atoms relaxed under strains of about 1%): C₁₁ = 278, C₁₂ = 48.6, C₄₄ = 92.9.", "A polycrystal, by Hill's mean: bulk modulus 125 GPa, shear modulus 101 GPa, Young's modulus 239 GPa, Poisson's ratio 0.18."]}, "run_times": {"this_calculation": ["HSE06 relaxation in a fixed cell for the elastic constants, 3 runs (16 atoms, 3×3×3 k-mesh): from 23 s (1 step) to 4.7 min (6 steps) on 16 vCPUs (AMD EPYC), summing to 9.1 min."]}}